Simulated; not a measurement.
{"formula": "In3Ga4Sn2", "space_group": "P-1", "property": "Mössbauer parameters", "of": {"nucleus": "119Sn"}, "method": {"name": "r²SCAN", "program": "dft", "known_error": "In our tests its isomer shifts missed 27 measured ones by 0.12 mm/s on average, and its splittings were typically a quarter off, and too large for tin(II)."}, "notes": ["The parameters are for atoms at rest. Velocities are for the γ ray of 23.87 keV. The splitting has the sign of eQVzz, for the excited level's tabulated quadrupole moment Q of −132 mb (Stone, IAEA, INDC(NDS)-0833, 2021).", "The isomer shift is against CaSnO₃ or SnO₂, from the density at the nucleus by a straight line that is fitted to the measured shifts of 27 sites. How well it ranks similar crystals hasn't been tested.", "Spin–orbit coupling is left out, which can move the gradients at and beside In and Sn. In our tests it moved some heavy elements' by next to nothing, and Bi's in Bi₂Se₃ by over half.", "The remaining notes are on the crystal's structure and ground state.", "r²SCAN puts grey tin, the reference for Sn, about 0.1 eV per atom too far below white tin, the metal (against the real difference in Mehl et al., arXiv:2010.07168). So a metal's formation energy can be about 0.1 eV too high for each Sn atom, as our fit to measured intermetallics also finds, with a wide scatter. That changes its energy above the hull only where elemental Sn is a competing phase."], "caution": "The crystal's structure or ground state is in some doubt; see the notes after the results.", "values": {"sites": {"Sn": {"isomer_shift_mm_per_s": 2.63, "quadrupole_splitting_mm_per_s": -0.45, "Vzz_1e21_V_per_m2": 5.39, "asymmetry": 0.3, "Vzz_axis": "at 84° to its shortest bond (to Ga)"}}}, "structure": {"cell": {"a": 5.126, "b": 6.464, "c": 8.244, "alpha": 113.73, "beta": 99.34, "gamma": 111.81}, "sites": [["In", "1a", 0, 0, 0], ["In", "2i", 0.455, 1.0206, 0.783], ["Ga", "2i", 0.1325, 0.2454, 0.581], ["Ga", "2i", 0.194, 0.423, 0.938], ["Sn", "2i", 0.2463, 0.5214, 0.3699]], "relaxed_in": "r²SCAN", "starting_structure": "a calculated one from the Alexandria database"}, "ground_state": {"method": "r²SCAN", "program": "dft", "energy_above_hull_meV_per_atom": 101, "magnetic_order": "none"}, "notes_on_the_results": {"notes": ["By Löwdin's projections, Sn's valence shell holds 1.47 s and 2.26 p electrons, of which the p orbital along the axis of Vzz holds 0.72 electrons, and the two across it 0.77 each on average. These counts move charge from anions to cations, so they compare only between sites with like neighbours, and to about 0.03 electron. In our tests an imbalance of under 0.2 electron followed the gradient poorly. In a few test crystals an s electron was worth about +3.6 mm/s of shift, and a p electron −0.4.", "The remaining notes are on the crystal's structure and ground state.", "The crystal's relaxation moved far from the starting structure.", "Started from a learned potential's guess instead, DFT relaxes the crystal into another form, with space group P-1 and 23.32 Å³ per atom, which is 4 meV per atom lower."]}, "run_times": {"this_property": ["r²SCAN single point with electric field gradients, 2 runs (9 atoms): 36 s (1,001 k-points) and 69 s (2,080 k-points) on 16 vCPUs (AMD EPYC).", "r²SCAN single point (9 atoms, 432 k-points): 27 s on 16 vCPUs (AMD EPYC).", "Together these used 35 vCPU-minutes."]}}